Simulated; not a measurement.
{"formula": "Sc3Ni2Au", "space_group": "P4/mmm", "property": "electric field gradients and quadrupole couplings", "method": {"name": "r²SCAN", "program": "our DFT code", "known_error": "These runs use's own PAW data, which differ from the ground state's."}, "notes": ["The gradients are for atoms at rest. Vzz is the tensor's principal value of largest size. A coupling is the size of eQVzz/h, for the isotope's tabulated quadrupole moment Q (Stone, IAEA, INDC(NDS)-0833, 2021). A site's number counts its element's sites in the structure's order.", "Spin–orbit coupling is left out, which can move the gradients at and beside Au. In our tests it moved some heavy elements' by next to nothing, and Bi's in Bi₂Se₃ by over half."], "caution": "Some of these results are doubtful; see the notes after them.", "values": {"sites": {"Sc1": {"Vzz_1e21_V_per_m2": 0.32, "asymmetry": 0.0, "isotope": "45Sc", "quadrupole_coupling_size_MHz": 1.72, "highest_NQR_line_MHz": 0.368}, "Sc2": {"Vzz_1e21_V_per_m2": 0.02}, "Ni": {"Vzz_1e21_V_per_m2": 0.08, "asymmetry": 0.0, "isotope": "61Ni", "quadrupole_coupling_size_MHz": 0.326, "highest_NQR_line_MHz": 0.163}, "Au": {"Vzz_1e21_V_per_m2": -7.18, "asymmetry": 0.0, "Vzz_axis": "along c", "isotope": "197Au", "quadrupole_coupling_size_MHz": 95.0, "highest_NQR_line_MHz": 47.5}}}, "structure": {"cell": {"a": 3.2, "c": 9.874}, "sites": [["Sc", "1a", 0, 0, 0], ["Sc", "2g", 0, 0, 0.3136], ["Ni", "2h", 0.5, 0.5, 0.1581], ["Au", "1d", 0.5, 0.5, 0.5]], "relaxed_in": "r²SCAN", "starting_structure": "a calculated one from the Alexandria database"}, "ground_state": {"method": "r²SCAN", "program": "our DFT code", "energy_above_hull_meV_per_atom": 15, "magnetic_order": "none"}, "notes_on_the_results": {"notes": ["By Löwdin's projections in our DFT code, Au's d orbitals hold 9.61 electrons, and dxy + dx²−y² − (dxz + dyz)/2 − dz² is +0.01, with z along the axis of Vzz. These counts move charge from anions to cations, so they compare only between sites with like neighbours, and to about 0.03 electron. A positive imbalance makes Vzz more positive, but uneven p orbitals, which aren't counted, often outweigh it.", "The gradient at Au is less sure than the known error says. Those of linear gold(I) were 11 to 38% too small, and those of square-planar gold(III) up to 1.9 mm/s off, most of all where the measured one is near zero.", "The gradient at Ni is less sure than the known error says. In our repeats of gradients over 0.3 × 10²¹ V/m² that passed our other checks, our DFT code's and VASP's sizes differed by over a quarter at 17 of 48 sites of Ni, against 4% of the sites of most other elements.", "At Sc1, Sc2 and Ni, a coarser mesh of k-points may change the gradient by up to a quarter, or by 0.04 × 10²¹ V/m² where it is small.", "At Sc2 the asymmetry comes out as 0.00, and 45Sc's coupling and highest NQR line as 0.128 and 0.027 MHz. Only Vzz is given as a value, and it shows only that the gradient is near zero, since in a metal so small a one may be mostly the k-mesh's noise."]}, "run_times": {"this_property": ["Our DFT code, r²SCAN single point with electric field gradients (6 atoms, 3,888 k-points): 45 s on 4 vCPUs (Intel Xeon).", "Our DFT code, r²SCAN single point with electric field gradients on a coarser k-mesh as a check (6 atoms, 1,800 k-points): 30 s on 4 vCPUs (Intel Xeon).", "Our DFT code, r²SCAN single point (6 atoms, 864 k-points): 19 s on 4 vCPUs (AMD EPYC).", "Together these used 6.3 vCPU-minutes."]}}